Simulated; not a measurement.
{"formula": "K3Cd2SbO6", "space_group": "C2/m", "property": "point defect", "of": {"defect": "K on Cd's site"}, "method": {"name": "DD-RSH-CAM supercell at one k-point, with the atoms held where r²SCAN left them after a search in PBEsol, and corrected for its size", "program": "VASP 6.6.1, with our DFT code for the band gap and the permittivities, and pydefect 0.10.1 for the correction"}, "notes": ["Charges from +1 to −1 were calculated, in a supercell of 60 atoms whose images lie 9.8 Å apart. There, at one mean-value k-point, away from Γ, VASP relaxed nine defect structures with PBEsol, and then, with r²SCAN, the best at each charge that the defect held. A relaxation stops, often at its first step in the second functional, once it is predicted to gain under 4 meV more in the first or 8 meV in the second, and that gain is counted. One that runs out of steps may have up to 50 meV left. The size correction (after Kumagai and Oba) uses a static permittivity of 7.8 to 11.8 by axis.", "VASP then ran DD-RSH-CAM on three of the defect's structures and on the perfect cell, with the atoms held. Those are the states that were stable in r²SCAN or might become so, and the hybrid hasn't tested any other charge. The valence-band top is the perfect cell's highest level, moved by r²SCAN's step from its k-point to the true top, and the gap of 4.9 eV is DD-RSH-CAM's by our DFT code. These values leave out spin–orbit coupling, which hardly changes the ground state's gap. DD-RSH-CAM's share of exact exchange falls from 100% at short range to 28% at long range, which is the inverse of the crystal's electronic permittivity, and is half way between at 0.3 Å.", "This K has no valence electron left to give once the defect's charge is −1, so at +1 the further holes are on the host's atoms. Only the nearest neighbours are listed, so longer bonds may be left out.", "The remaining notes are on the crystal's structure and ground state.", "The gap of an oxide of Zn, Cd, In or tetravalent Sn in r²SCAN is often half the real one."], "caution": "Some of these results are doubtful; see the notes after them.", "values": {"host_band_gap_eV": 4.9, "stable_charges": [1, 0, -1], "further_charges_may_be_stable": true, "transition_levels": [{"charges": "+1/0", "above_valence_band_eV": 0.6, "below_conduction_band_eV": 4.3}, {"charges": "0/-1", "above_valence_band_eV": 1.67, "below_conduction_band_eV": 3.24}]}, "structure": {"cell": {"a": 5.797, "b": 10.029, "c": 6.353, "beta": 107.64}, "sites": [["K", "2a", 0, 0, 0], ["K", "4g", 0, 0.324, 0], ["Cd", "4h", 0, 0.1659, 0.5], ["Sb", "2d", 0, 0.5, 0.5], ["O", "4i", 0.2735, 0, 0.6895], ["O", "8j", 0.2084, 0.3542, 0.6859]], "relaxed_in": "r²SCAN", "starting_structure": "a calculated one from the Alexandria database"}, "ground_state": {"method": "r²SCAN", "program": "our DFT code", "energy_above_hull_meV_per_atom": 0, "magnetic_order": "none"}, "notes_on_the_results": {"notes": ["As the Fermi level rises through the gap, the defect's charge goes from +1 to 0, then −1. (+1/0) lies 0.60 eV above the valence-band top and 4.30 eV below the conduction-band bottom. (0/−1) lies 1.67 eV above the valence-band top and 3.24 eV below the conduction-band bottom.", "Counting from the valence-band top, the study from r²SCAN's energies, in HSE06's gap of 3.3 eV, has (0/−1) at 0.91 eV. That puts (0/−1) 2.42 eV below HSE06's conduction-band bottom. That study's energy at a charge of 0 isn't plain r²SCAN's, whose self-interaction tends to spread a carrier. The trapped hole's energy is taken from its orbital, as calculated in the same structure without that carrier.", "At a charge of −1, it has 6 O at 2.52 to 2.55 Å, where Cd had 6 O at 2.35 Å. At a charge of 0, with one unpaired electron and 63% of the atoms' spin on one O, it has 6 O at 2.50 to 2.57 Å, where Cd had 6 O at 2.35 Å. At a charge of +1, it has 6 O at 2.40 to 2.54 Å, where Cd had 6 O at 2.35 Å, and lies 0.4 Å off the site, and two O have formed a bond of 1.57 Å.", "At a charge of 0, DD-RSH-CAM leaves a force of 2.0 eV/Å, net of any in the perfect cell, on an atom, so that state might gain up to some tenths of an eV by relaxing. With self-interaction taken out, the study in r²SCAN traps a hole 0.91 eV from the valence-band top, at a charge of 0. Methods can differ by half an eV or more on such a carrier, even on one structure.", "No starting structure put a second hole into the first one's distortion, so a state with two may lie lower than any here, which would deepen its level or add one.", "In the study in r²SCAN, the last hole at a charge of +1 is bound hardly more deeply, if at all, than one that traps itself in the perfect crystal, which gains 0.38 eV with its self-interaction avoided. So it may belong or pass to the host, and that charge may not be stable. In our tests on nine oxides of Zn, Cd or main-group metals, DD-RSH-CAM's gap was always wider than the measured one, by 0.7 eV on average. So this gap may be too wide, and levels may lie nearer one edge or both than is given."], "on_the_method": {"known_error": "This sort of defect wasn't checked systematically, but donors' levels deeper than 0.1 eV were 0.4 eV from measured ones on average, and anion vacancies' 0.2 eV."}}, "run_times": {"this_property": ["Our DFT code, r²SCAN DFPT permittivity and Born charges with their ground state (12 atoms, 100 k-points, further k-points of its own for the field's response): 4 s on one H100 GPU.", "Our DFT code, RPA@r²SCAN dielectric matrix at one q-point with its ground state (12 atoms, 3 k-points, 734 empty bands, 150 eV screening cutoff): 14 s on 16 vCPUs (Intel Xeon).", "Our DFT code, DD-RSH-CAM single point (12 atoms, 63 k-points): 3.6 min on 16 vCPUs (Intel Xeon).", "Our DFT code, DD-RSH-CAM's screened stand-in single point with band energies (12 atoms, 63 k-points, bands at 4 k-points): 76 s on 16 vCPUs (Intel Xeon).", "Our DFT code, r²SCAN single point (12 atoms, 60 k-points): 20 s on 4 vCPUs (Intel Xeon Platinum 8259CL).", "Our DFT code, HSE06 single point with band energies (12 atoms, 63 k-points, bands at 4 k-points): 2.4 min on 16 vCPUs (Intel Xeon).", "Our DFT code, r²SCAN single point with band energies (12 atoms, 5×5×5 k-mesh, bands at 4 k-points): 20 s on 4 vCPUs (Intel Xeon).", "Our DFT code, r²SCAN DFPT Γ-point phonons, permittivity and Born charges with their ground state (12 atoms, 100 k-points, further k-points of its own for the field's response): 39 s on 16 vCPUs (Intel Xeon).", "pydefect, finite-size charge corrections, 17 runs: 1 to 3 s each on 4 vCPUs (AMD EPYC), summing to 35 s.", "Its runs, timed or not, include those on the perfect crystal, and the semilocal search for the defect's structures."]}}